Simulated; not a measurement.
{"formula": "Ca12PdZn6", "space_group": "Im-3", "property": "Bader charges", "method": {"name": "r²SCAN, with Bader's analysis of the density", "program": "our DFT code", "known_error": "In our tests on over 100 crystals, our DFT code's and VASP's mean charges of an element differed by 0.01 e in the median, and by about 0.3 e at most, in perchlorates, where our DFT code's match a calculation with all the electrons."}, "notes": ["A Bader charge is not an oxidation state: in a salt it's usually smaller, and in an alloy it also counts how the atoms share the space.", "Our own script averages the atoms' charges, and gives any maximum of the density on a bond between two like atoms of a non-metal or metalloid to those atoms.", "Electrons between the atoms, as in an electride, count as an atom's unless the density has a maximum there."], "structure": {"cell": {"a": 10.391}, "sites": [["Ca", "24g", 0, 0.1841, 0.2893], ["Pd", "2a", 0, 0, 0], ["Zn", "12e", 0.1208, 0, 0.5]], "relaxed_in": "r²SCAN", "starting_structure": "a calculated one from the Alexandria database"}, "values": {"mean_charges_e": {"Ca": 1.19, "Pd": -3.67, "Zn": -1.76}, "mean_basin_volumes_Å3": {"Ca": 19.2, "Pd": 79.0, "Zn": 42.0}}, "ground_state": {"method": "r²SCAN", "program": "our DFT code", "energy_above_hull_meV_per_atom": 83, "magnetic_order": "none"}, "run_times": {"this_property": ["Our DFT code, r²SCAN single point with Bader charges (19 atoms, 6×6×6 k-mesh): 10 s on 16 vCPUs (AMD EPYC)."]}}